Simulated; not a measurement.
{"material": "amorphous SiO₂/largely crystalline HfO₂ with an oxide layer of 75% Ge and 25% Ta", "family": "dipole layers between amorphous silica and largely crystalline hafnia", "design": {"dopant": "Ta", "codopant": "Ge", "share": 75}, "added_cations_1e14_per_cm2": {"Ge": 5.44, "Ta": 1.81}, "method": "Learned potentials made this structure. NEP89 quenched the two films, and PET-MAD relaxed them, and then, with every mass set to 25 u, melted the middle of the stack at 5000 K, held it at 3200 K for 4.5 ps, cooled it to 1400 K in 9 ps and then to 100 K, and relaxed it. r²SCAN at 500 eV (PAW, Γ point, dipole correction) then relaxed it for up to 12 steps, towards 0.12 eV/Å. Atoms tagged 0 stayed where the potentials put them, and those tagged 2 moved as one body. The undoped stacks' and crystalline oxides' values were calculated beforehand in the DFT code, with the same PAW files. A threshold shift is the vacuum step of a blank, which is the same stack with a layer of HfO₂, less this stack's.", "check_against_measurements": "This method missed its check: for six elements, differences between mean shifts were 0.32 V off, where 0.25 was allowed and predicting no change gives 0.44. That supports a large change's direction, and not its size. The other quantities are unchecked. No measured shift was compared for Ge.", "limits": "There is no silicon channel, gate metal or fixed charge, and the layer was put at the interface by hand. The potentials have no explicit long-range electrostatics. PET-MAD's energies favour large dipoles more than r²SCAN's do, so it probably exaggerates differences between layers. The slab's free faces can set its gap. The melt's height is fixed by an assumed volume for each oxide, which the added thickness mostly repeats.", "note": "This is one small glass. Its step scatters from glass to glass by 0.6 to 1.2 V, depending on the layer, so only the mean of many is a prediction. A state's shares are as the DFT code divides it among the atoms, and another division would give other shares.", "zero_of_the_shifts": "The blank only adds HfO₂ to HfO₂, which should shift nothing, yet its vacuum step lies 0.26 ± 0.05 V from that of the stack with no layer, for an unknown cause. So the zero of these shifts is unsure by about that much, and those from the blank were mostly more negative than the measured ones. This layer's mean shift is negative from the blank and positive from the stack with no layer, so the calculation doesn't show which way it moves a threshold.", "threshold_shift_of_all_cells_V": {"mean": -0.209, "standard_error": 0.072, "cells": 126, "mean_from_the_stack_with_no_layer": 0.06}, "r2SCAN": {"vacuum_step_hafnia_less_silica_eV": -2.275, "slab_gap_eV": 4.091, "highest_filled_state_shares": {"O": 0.96, "Si": 0.03, "Hf": 0.0, "Ge": 0.0, "Ta": 0.01}, "lowest_empty_state_shares": {"O": 0.42, "Si": 0.0, "Hf": 0.52, "Ge": 0.06, "Ta": 0.0}, "threshold_shift_V": 0.687, "largest_force_left_eV_per_angstrom": 0.139, "dopants": {"Ge": {"effective_coordination_number": 4.16, "oxygen_bond_angstrom": 1.774, "share_of_its_oxygens_on_Si": 0.05, "share_of_its_oxygens_on_Hf": 0.65}, "Ta": {"effective_coordination_number": 4.08, "oxygen_bond_angstrom": 1.876, "share_of_its_oxygens_on_Si": 0.12, "share_of_its_oxygens_on_Hf": 0.5}}, "Si_O_Si_bridges": 47, "oxygens_on_one_Si": 2, "O_O_bonds": 0}, "structure_from_the_learned_potentials": {"cell_angstrom": [10.5, 10.5, 29.0], "elements": "O Si O O Si O O O O O O O Si Si O O Si Si O O Si O O O O O O Si Si O Si Si O Si Si Si O Si O O O Si Si O O O O O Si Si O O Si Si O O O O O O Si O O O O Si O O O O Si O O O O Hf O O Hf O O O O O O O Hf O O O O O O Hf O O O O Hf O O O Hf Hf O O Hf Hf O O O O O O O O Hf O Hf O Hf Hf O Hf O Hf O Hf O Hf Hf O Hf O O Hf O Hf Hf O O Hf O Hf Ge O O Ge O O Ta O O O O Ge O Ge O Ta O O O O Ge Ge O O O", "tags": "1110101000100111000001001001111110110001010111110001001000010100101100101222221122111122212121221122121111222111111212221222212121112121222112111111111111111111111111111", "positions_angstrom": [[1.962, 5.788, 9.632], [1.694, 6.952, 10.798], [10.41, 1.835, 10.686], [10.174, 3.996, 5.021], [6.359, 1.811, 11.512], [6.128, 1.006, 5.499], [5.787, 1.778, 9.978], [4.032, 7.667, 8.122], [0.287, 7.834, 7.337], [8.171, 8.088, 7.686], [5.806, 0.408, 12.098], [9.475, 1.37, 5.412], [5.433, 10.312, 6.393], [2.961, 4.497, 9.282], [9.718, 8.381, 9.61], [9.357, 10.03, 11.409], [9.619, 8.668, 8.087], [2.504, 10.096, 6.655], [2.319, 4.42, 5.399], [2.261, 8.677, 5.853], [0.765, 8.012, 5.792], [6.802, 7.039, 9.71], [1.303, 0.606, 6.282], [10.314, 9.224, 5.182], [8.171, 7.645, 11.776], [5.412, 8.695, 6.076], [7.575, 3.194, 5.323], [2.27, 4.91, 12.725], [4.848, 9.716, 11.55], [4.288, 4.585, 10.229], [6.653, 7.182, 11.324], [9.0, 0.997, 10.737], [10.146, 4.178, 9.653], [4.936, 7.294, 6.818], [4.992, 4.53, 11.715], [0.682, 3.263, 10.518], [6.409, 2.52, 7.625], [6.594, 1.3, 8.686], [6.242, 6.45, 7.265], [2.063, 3.171, 9.649], [8.523, 5.543, 8.245], [9.491, 8.404, 11.192], [10.264, 0.127, 6.066], [8.116, 0.947, 9.321], [1.162, 3.981, 11.928], [3.406, 10.061, 12.222], [6.028, 5.777, 11.851], [5.606, 8.312, 11.852], [9.132, 2.937, 5.729], [0.816, 5.0, 5.653], [6.099, 10.469, 7.876], [2.408, 8.244, 10.205], [6.217, 2.586, 6.0], [9.75, 4.507, 8.119], [2.481, 6.366, 12.061], [9.269, 3.171, 7.334], [0.504, 5.069, 7.251], [4.152, 6.164, 5.942], [0.719, 6.55, 5.089], [4.562, 9.633, 9.948], [3.755, 4.588, 6.172], [3.775, 4.352, 12.783], [2.544, 9.824, 8.247], [3.454, 4.271, 7.736], [0.296, 7.463, 11.538], [7.463, 6.754, 8.258], [5.837, 3.205, 12.068], [7.969, 1.791, 11.707], [3.888, 0.28, 6.252], [4.923, 3.544, 5.674], [3.435, 8.816, 9.124], [9.679, 10.195, 7.529], [9.204, 7.529, 20.347], [2.775, 2.359, 21.959], [0.049, 2.351, 22.154], [4.179, 7.601, 22.449], [2.807, 0.602, 23.91], [8.059, 0.603, 23.91], [10.135, 4.086, 18.358], [3.688, 9.367, 14.766], [0.043, 5.848, 22.158], [8.053, 4.102, 23.925], [3.616, 4.092, 20.215], [9.112, 4.078, 20.237], [9.128, 5.963, 18.312], [1.638, 0.219, 19.686], [9.426, 4.098, 22.449], [2.803, 4.1, 23.92], [0.368, 0.596, 23.969], [0.972, 2.617, 19.017], [2.767, 5.845, 21.962], [9.433, 5.927, 15.106], [8.017, 5.845, 21.964], [7.735, 5.819, 19.83], [8.026, 2.361, 21.964], [0.05, 9.346, 22.15], [3.972, 0.487, 20.379], [1.354, 0.425, 13.876], [1.517, 2.35, 23.541], [8.056, 7.599, 23.915], [0.958, 5.517, 19.201], [5.615, 7.605, 23.979], [5.242, 7.66, 18.492], [10.484, 0.659, 18.532], [1.666, 7.958, 19.699], [6.517, 5.828, 17.971], [4.179, 4.102, 22.449], [6.768, 2.354, 23.546], [5.296, 9.35, 22.157], [8.207, 7.83, 16.601], [9.194, 0.646, 20.299], [5.133, 7.926, 16.541], [6.482, 9.384, 18.364], [3.993, 7.684, 20.35], [3.875, 9.362, 18.51], [0.365, 7.599, 23.974], [5.092, 4.048, 18.326], [5.619, 0.602, 23.972], [9.431, 7.597, 22.446], [5.612, 4.102, 23.978], [0.007, 7.457, 18.646], [4.185, 0.604, 22.445], [2.804, 7.598, 23.916], [6.763, 5.851, 23.549], [5.3, 2.354, 22.156], [7.746, 2.346, 19.823], [5.292, 5.853, 22.163], [8.094, 2.196, 16.254], [2.774, 9.349, 21.961], [2.723, 6.003, 19.877], [7.927, 9.341, 19.831], [6.618, 5.733, 15.024], [1.516, 9.346, 23.541], [9.65, 9.283, 18.594], [8.026, 9.349, 21.962], [2.654, 2.152, 19.897], [0.362, 4.097, 23.975], [9.436, 0.598, 22.444], [6.766, 9.35, 23.543], [6.53, 4.095, 19.903], [6.709, 7.546, 19.983], [1.512, 5.846, 23.545], [4.011, 5.881, 18.369], [5.283, 0.544, 18.643], [3.067, 0.194, 13.816], [1.767, 5.237, 14.216], [6.716, 9.52, 14.842], [0.132, 0.478, 15.126], [8.433, 4.122, 16.814], [9.643, 1.915, 15.05], [0.663, 5.8, 15.618], [6.688, 0.628, 20.13], [0.797, 0.442, 16.752], [5.01, 0.529, 16.504], [8.319, 0.257, 16.855], [8.207, 9.365, 15.785], [6.614, 2.182, 14.974], [5.172, 9.391, 15.663], [0.741, 4.336, 16.69], [7.757, 5.935, 16.297], [6.521, 2.262, 18.089], [3.805, 1.728, 14.273], [3.998, 2.232, 18.493], [9.649, 9.532, 14.791], [2.828, 9.343, 19.977], [4.973, 2.13, 15.513], [4.701, 3.589, 16.411], [0.888, 7.228, 16.807], [9.14, 2.235, 18.256]]}, "structure_after_r2SCAN": {"cell_angstrom": [10.5, 10.5, 29.0], "elements": "O Si O O Si O O O O O O O Si Si O O Si Si O O Si O O O O O O Si Si O Si Si O Si Si Si O Si O O O Si Si O O O O O Si Si O O Si Si O O O O O O Si O O O O Si O O O O Si O O O O Hf O O Hf O O O O O O O Hf O O O O O O Hf O O O O Hf O O O Hf Hf O O Hf Hf O O O O O O O O Hf O Hf O Hf Hf O Hf O Hf O Hf O Hf Hf O Hf O O Hf O Hf Hf O O Hf O Hf Ge O O Ge O O Ta O O O O Ge O Ge O Ta O O O O Ge Ge O O O", "tags": "1110101000100111000001001001111110110001010111110001001000010100101100101222221122111122212121221122121111222111111212221222212121112121222112111111111111111111111111111", "positions_angstrom": [[1.972, 5.663, 9.735], [1.68, 6.835, 10.877], [10.327, 1.775, 10.701], [10.174, 3.996, 5.021], [6.244, 1.695, 11.538], [6.128, 1.006, 5.499], [5.753, 1.696, 9.984], [4.032, 7.667, 8.122], [0.287, 7.834, 7.337], [8.171, 8.088, 7.686], [5.51, 0.396, 12.167], [9.475, 1.37, 5.412], [5.433, 10.312, 6.393], [2.953, 4.397, 9.289], [9.725, 8.362, 9.606], [9.31, 9.941, 11.431], [9.619, 8.668, 8.087], [2.504, 10.096, 6.655], [2.319, 4.42, 5.399], [2.261, 8.677, 5.853], [0.765, 8.012, 5.792], [6.79, 6.985, 9.709], [1.303, 0.606, 6.282], [10.314, 9.224, 5.182], [8.207, 7.493, 11.761], [5.412, 8.695, 6.076], [7.575, 3.194, 5.323], [2.198, 4.711, 12.798], [4.778, 9.552, 11.633], [4.285, 4.464, 10.235], [6.68, 7.085, 11.32], [8.935, 0.909, 10.761], [10.14, 4.134, 9.645], [4.936, 7.294, 6.818], [4.967, 4.437, 11.725], [0.65, 3.17, 10.485], [6.409, 2.52, 7.625], [6.594, 1.3, 8.686], [6.242, 6.45, 7.265], [2.032, 3.07, 9.61], [8.523, 5.543, 8.245], [9.485, 8.324, 11.184], [10.264, 0.127, 6.066], [8.101, 0.929, 9.323], [1.13, 3.825, 11.917], [3.383, 9.426, 12.45], [5.985, 5.711, 11.862], [5.731, 8.273, 11.858], [9.132, 2.937, 5.729], [0.816, 5.0, 5.653], [6.099, 10.469, 7.876], [2.385, 8.1, 10.202], [6.217, 2.586, 6.0], [9.75, 4.507, 8.119], [2.308, 6.226, 12.239], [9.269, 3.171, 7.334], [0.504, 5.069, 7.251], [4.152, 6.164, 5.942], [0.719, 6.55, 5.089], [4.448, 9.576, 10.045], [3.755, 4.588, 6.172], [3.74, 4.25, 12.781], [2.544, 9.824, 8.247], [3.454, 4.271, 7.736], [0.277, 7.392, 11.532], [7.463, 6.754, 8.258], [5.837, 3.134, 12.085], [7.847, 1.576, 11.76], [3.888, 0.28, 6.252], [4.923, 3.544, 5.674], [3.378, 8.768, 9.138], [9.679, 10.195, 7.529], [9.161, 5.971, 20.72], [2.727, 0.802, 22.322], [0.001, 0.794, 22.516], [4.131, 6.044, 22.812], [2.759, -0.955, 24.273], [8.011, -0.954, 24.273], [10.16, 2.571, 18.585], [3.69, 8.012, 14.838], [-0.005, 4.29, 22.521], [8.005, 2.545, 24.287], [3.578, 2.552, 20.582], [9.104, 2.532, 20.548], [9.091, 4.443, 18.653], [1.595, -1.319, 20.054], [9.378, 2.541, 22.812], [2.755, 2.542, 24.282], [0.32, -0.961, 24.331], [0.968, 1.085, 19.296], [2.719, 4.288, 22.325], [9.373, 4.503, 15.451], [7.968, 4.288, 22.326], [7.715, 4.266, 20.179], [7.978, 0.804, 22.326], [0.002, 7.789, 22.513], [3.934, -1.05, 20.749], [1.24, -1.104, 14.222], [1.469, 0.793, 23.904], [8.008, 6.042, 24.277], [0.924, 3.998, 19.523], [5.567, 6.048, 24.342], [5.188, 6.124, 18.799], [10.447, -0.876, 18.899], [1.622, 6.416, 20.087], [6.48, 4.262, 18.334], [4.131, 2.545, 22.811], [6.72, 0.796, 23.909], [5.248, 7.793, 22.52], [8.011, 6.302, 16.933], [9.167, -0.881, 20.663], [4.936, 6.492, 16.868], [6.42, 7.834, 18.72], [3.963, 6.12, 20.712], [3.823, 7.822, 18.896], [0.317, 6.042, 24.337], [5.056, 2.53, 18.746], [5.571, -0.955, 24.334], [9.383, 6.04, 22.809], [5.564, 2.545, 24.34], [-0.045, 5.932, 19.034], [4.137, -0.953, 22.808], [2.756, 6.042, 24.279], [6.715, 4.294, 23.912], [5.252, 0.797, 22.519], [7.748, 0.815, 20.167], [5.244, 4.296, 22.526], [8.005, 0.667, 16.613], [2.726, 7.792, 22.324], [2.681, 4.465, 20.238], [7.855, 7.792, 20.183], [6.549, 4.103, 15.409], [1.468, 7.789, 23.904], [9.564, 7.75, 18.962], [7.978, 7.792, 22.324], [2.612, 0.61, 20.25], [0.314, 2.54, 24.338], [9.388, -0.959, 22.806], [6.718, 7.794, 23.906], [6.508, 2.549, 20.304], [6.671, 5.991, 20.312], [1.464, 4.289, 23.908], [3.965, 4.352, 18.739], [5.244, -1.001, 18.998], [2.966, -1.058, 14.127], [1.686, 4.658, 14.336], [6.605, 7.987, 15.126], [0.027, -1.074, 15.476], [8.466, 2.591, 17.146], [9.549, 0.366, 15.422], [0.625, 4.528, 15.892], [6.663, -0.913, 20.472], [0.689, -1.13, 17.103], [4.909, -0.994, 16.861], [8.145, -1.278, 17.183], [8.067, 7.837, 16.109], [6.495, 0.674, 15.36], [5.044, 7.915, 15.917], [0.767, 3.001, 16.921], [7.714, 4.385, 16.637], [6.499, 0.745, 18.454], [3.545, 0.431, 14.862], [3.979, 0.684, 18.884], [9.533, 7.99, 15.147], [2.782, 7.801, 20.357], [4.877, 0.664, 15.951], [4.658, 2.119, 16.858], [0.765, 5.863, 17.171], [9.122, 0.694, 18.58]]}, "run_times": ["melt and quench of 2 cells with the learned potential PET-MAD, 64 runs (169 atoms): 2,138 to 6,758 s each on 4 vCPUs (AMD EPYC, Intel Xeon).", "r²SCAN relaxation, 127 runs (169 atoms): 109 to 902 s each on 16 vCPUs (AMD EPYC, Intel Xeon).", "HSE06 single point, 4 runs (169 atoms): 449 to 876 s each on 16 vCPUs (AMD EPYC, Intel Xeon)."]}